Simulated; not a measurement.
{"material": "Pm-3m BaZrO₃(110) on Fm-3m NiSi₂(110)", "what": "A dielectric film's permittivity, and the inverse capacitance of its ideal interface, calculated in r²SCAN+rVV10", "check_against_measurements": "The interface capacitance from this method failed its check against measurements, so it is only an ideal, abrupt interface's and shouldn't be taken for a real device's. On six measured capacitors it did worse than guessing, being about 60 m²/F too low for two of amorphous Al₂O₃, for which sapphire stood in, and from 7 too low to 9 too high for the others. The permittivities were far better than guessing, but also missed the bars that were set beforehand: the static one through a few crystals with soft modes, and the electronic one narrowly.", "cell": {"method": "Both lattices are from r²SCAN+rVV10 in VASP, and the electrode is strained to fit the film. This is the pair's smallest fit, whose faces needn't be those that would grow. The learned potential PET-MAD, with D3's dispersion, relaxed 32 placings and chose the endings and how the two lie. r²SCAN+rVV10 in our DFT code then relaxed the stack to 0.01 eV/Å, within any symmetry that it nearly had, and with the electrode's last 3 Å held where that potential left it. The DFT runs have no spin. It wasn't searched for unstable modes, and nothing tests whether the two would react.", "film": {"bulk_lattice_lengths_A": [4.195, 4.195, 4.195], "atoms": 120, "thickness_between_outer_atoms_A": 22.9, "plane_at_the_interface_before_relaxing": "3 O"}, "electrode": {"bulk_lattice_lengths_A": [5.375, 5.375, 5.375], "atoms": 60, "thickness_between_outer_atoms_A": 8.4, "plane_at_the_interface_before_relaxing": "4 Ni and 8 Si", "strain_in_the_plane": "−4.4% and −4.4%"}, "shortest_distance_across": "1.70 Å, from the electrode's Si to the film's O"}, "definitions": "The permittivity is along the film's normal. For a film of thickness t, 1/C per area is t/(ε ε₀) plus this one interface's inverse capacitance, and a capacitor's other interface adds its own. t counts from where the film would begin if all its atoms had the density of its middle, and each Å by which that plane is moved into the film adds 11.29/ε m²/F. A negative value only means that the film acts thinner than t. The added oxide thickness is the same quantity in Å of SiO₂. The electrode's imperfect screening is included. A small part of that, the Fermi level's rise within its bands, was worked out from its levels outside the program. Here t counts from 1.19 Å above the electrode's highest atom. Our DFT code's own output counts t from the input's dielectric_boundary, midway between the two sides, and lacks that small part, so it prints another value.", "with_relaxed_ions": {"method": "r²SCAN+rVV10, on 4×3 k-points with 0.15 eV of Gaussian smearing. A charged sheet over the film draws in 3×10¹² electrons per cm², and the values come from a straight line through the potential's change in the film. The ions relax in its field, at 0 K, with the film free along its normal and in shear but clamped in its plane. Constant forces cancel those that the first relaxation left.", "program": "Our DFT code (PAW, 500 eV)", "known_error": "The permittivity was a median of 4% from measurements at room temperature, on 39 crystals, but four of the five measured above 30 came out 18 to 110% too high. The inverse capacitance failed its check, and in trials on about 40 stacks a thicker film, a tighter relaxation or an electrode's finer k-mesh moved it by up to 0.8 m²/F, but for one that then fell into another structure. Along one direction, this crystal's permittivity was 37% too high in a stack and 42% in the bulk.", "warnings": ["Some of these results are doubtful; see the notes after them."], "errors_from_the_lines_bend_and_any_leak_alone": {"permittivity": 0.7, "inverse_capacitance_m2_per_F": 0.04}, "static_permittivity": 48.6, "inverse_interface_capacitance_m2_per_F": 1.2, "added_oxide_thickness_A": 0.4, "notes_on_the_results": {"warnings": ["The gate stack's results may be inaccurate because the permittivity varies by 1.4% near the middle of the film. Use a thicker film of one material.", "So high a permittivity rests on a soft mode, and is very sensitive to the lattice and the temperature."]}}, "with_frozen_ions": {"method": "r²SCAN+rVV10, on 4×3 k-points with 0.15 eV of Gaussian smearing. A charged sheet over the film draws in 3×10¹² electrons per cm², and the values come from a straight line through the potential's change in the film. The ions are frozen.", "program": "Our DFT code (PAW, 500 eV)", "known_error": "The permittivity was 5% too high on average, against 36 measured crystals. This inverse capacitance wasn't compared with measurements. A k-mesh twice as fine moved it by up to 0.3 m²/F on ten electrodes. VASP repeated it within 0.5 on five of the six stacks that had a value in both codes.", "errors_from_the_lines_bend_and_any_leak_alone": {"permittivity": 0.01, "inverse_capacitance_m2_per_F": 0.07}, "electronic_permittivity": 4.51, "inverse_interface_capacitance_m2_per_F": 0.9, "added_oxide_thickness_A": 0.3}, "bulk_crystal": {"method": "The dielectric response of the film's bulk crystal in r²SCAN+rVV10, along the film's normal, at 0 K and in a fixed cell", "program": "our DFT code", "known_error": "Against measurements, the electronic value was 5% too high on average (41 crystals). The static one was a median of 5% off (43), but up to 60% too high where a mode is soft, and over three times too high in rutile.", "pressure_at_this_lattice_GPa": -0.2, "static_permittivity": 50.1, "electronic_permittivity": 4.51}, "structure": {"about": "As relaxed above. The first 120 atoms are the film's.", "cell_in_the_plane_A": [[4.195, 5.932], [-8.389, 5.932]], "symbols": "O Ba Zr O O O Ba Zr O O O Ba Zr O O O Ba Zr O O O Ba Zr O O O Ba Zr O O O Ba Zr O O O Ba Zr O O O Ba Zr O O O Ba Zr O O O Ba Zr O O O Ba Zr O O O Ba Zr O O O Ba Zr O O O Ba Zr O O O Ba Zr O O O Ba Zr O O O Ba Zr O O O Ba Zr O O O Ba Zr O O O Ba Zr O O O Ba Zr O O O Ba Zr O O O Ba Zr O O Ni Si Si Ni Si Si Ni Si Si Ni Si Si Ni Si Si Ni Si Si Ni Si Si Ni Si Si Ni Si Si Ni Si Si Ni Si Si Ni Si Si Ni Si Si Ni Si Si Ni Si Si Ni Si Si Ni Si Si Ni Si Si Ni Si Si Ni Si Si", "positions_A": "-2.11 7.77 38.87; -4.21 8.99 37.92; -2.11 6.18 37.79; -4.21 5.81 37.91; -2.11 10.24 36.53; -2.11 7.24 36.13; -4.21 5.98 34.83; -2.11 8.98 34.90; -4.21 8.92 34.89; -2.11 7.55 33.30; -6.31 4.56 33.48; -4.21 8.95 31.92; -2.11 6.00 31.91; -4.21 5.96 31.92; -6.31 4.45 30.48; -2.11 7.41 30.37; -4.21 5.98 28.95; -2.11 8.95 28.95; -4.21 8.95 28.95; -2.11 7.51 27.42; -6.31 4.54 27.51; -4.21 8.95 25.99; -2.11 5.99 25.99; -4.21 5.99 25.98; -6.31 4.45 24.55; -2.11 7.42 24.45; -4.20 5.99 23.02; -2.11 8.96 23.02; -4.21 8.94 23.03; -2.11 7.54 21.45; -6.30 4.58 21.62; -4.21 8.96 20.09; -2.11 6.00 20.04; -4.21 5.98 20.06; -2.12 10.24 18.77; -2.08 7.32 18.39; -4.14 6.09 16.95; -2.10 9.08 17.18; -4.19 8.87 17.25; -6.35 4.89 16.05; -6.31 7.77 38.87; -0.02 3.05 37.92; -6.31 6.18 37.79; -4.21 11.74 37.91; 2.08 4.31 36.53; -6.31 7.24 36.13; -0.02 0.05 34.83; 2.08 3.05 34.90; -0.02 2.99 34.89; -6.31 7.55 33.30; 2.08 4.56 33.48; -0.02 3.02 31.92; -6.31 6.00 31.91; -0.02 0.03 31.92; 2.08 4.45 30.48; -6.31 7.41 30.37; -0.02 0.05 28.94; 2.08 3.02 28.95; -0.02 3.02 28.95; -6.31 7.51 27.42; 2.08 4.54 27.50; -0.02 3.02 25.99; -6.31 5.99 25.98; -0.02 0.05 25.98; 2.08 4.46 24.55; -6.31 7.42 24.45; -0.02 0.06 23.02; 2.08 3.03 23.02; -0.02 3.01 23.03; -6.31 7.53 21.46; 2.09 4.56 21.61; -0.03 3.03 20.08; -6.30 5.99 20.07; -8.40 5.97 20.06; 2.08 4.33 18.72; -6.30 7.27 18.42; 4.11 6.01 17.14; 2.07 3.02 17.18; -0.02 2.92 17.25; 2.11 4.71 16.01; -2.11 1.83 38.87; -4.21 3.05 37.92; 2.08 6.18 37.79; -0.02 5.81 37.91; -2.11 4.31 36.53; 2.08 7.24 36.13; -0.02 5.98 34.83; -2.11 3.05 34.90; -0.02 8.92 34.89; -2.11 1.61 33.30; -2.11 4.56 33.48; -4.21 3.02 31.92; 2.08 6.00 31.91; -0.02 5.96 31.92; -2.11 4.45 30.48; -2.11 1.48 30.37; -0.02 5.98 28.95; -2.11 3.02 28.95; -4.21 3.02 28.95; -2.11 1.57 27.43; -2.11 4.54 27.51; -4.21 3.02 25.99; 2.08 5.99 25.98; -0.02 5.98 25.99; -2.11 4.45 24.56; -2.11 1.49 24.46; -0.02 5.99 23.02; -2.11 3.03 23.02; -4.21 3.01 23.03; -2.11 1.59 21.47; -2.12 4.58 21.62; -4.19 3.02 20.07; 2.08 6.00 20.05; -0.02 5.97 20.08; -2.10 4.32 18.78; 2.06 7.32 18.44; 0.01 6.05 17.06; -2.10 3.18 17.12; -0.02 8.93 17.20; -2.07 4.86 16.11; -2.08 4.88 6.12; 0.09 5.57 6.00; 2.03 4.20 6.00; 1.06 4.88 8.11; 1.09 2.63 7.98; -1.07 4.16 7.98; -2.09 4.88 10.07; 0.03 5.60 9.96; 2.08 4.14 9.98; 1.04 4.85 11.83; 1.13 2.61 12.05; -1.10 4.16 12.09; -2.10 4.87 14.09; 0.12 5.55 13.79; 2.07 4.25 14.37; -6.28 7.85 6.12; -4.10 8.54 6.00; -2.16 7.16 6.00; -3.13 7.85 8.11; -3.10 5.60 7.98; -5.26 7.13 7.98; -6.28 7.84 9.98; -4.16 8.55 10.04; -2.12 7.12 10.02; -3.13 7.84 11.97; -3.09 5.60 12.10; -5.29 7.13 12.06; -6.28 7.83 14.08; -4.15 8.58 13.99; -2.18 7.24 14.05; 0.02 7.85 6.12; -2.00 2.60 6.00; -0.06 1.23 6.00; -1.04 1.91 8.11; 3.19 5.60 7.98; 1.03 7.13 7.98; 0.01 7.84 9.99; -2.05 2.64 10.01; -0.01 1.21 10.02; -1.05 1.92 11.95; 3.17 5.58 11.91; 1.02 7.10 11.97; 0.00 7.84 13.87; -2.02 2.50 14.01; -0.03 1.18 13.92; -4.18 10.82 6.12; -6.20 5.57 6.00; -4.26 4.20 6.00; -5.23 4.88 8.11; -1.01 8.57 7.98; -3.16 10.09 7.98; -4.18 10.81 9.93; -6.25 5.61 9.99; -4.21 4.16 9.97; -5.21 4.89 11.84; -1.01 8.58 11.97; -3.15 10.11 11.92; -4.19 10.81 13.74; -6.28 5.45 14.43; -4.31 4.20 13.83"}, "run_times": ["structure search with the learned potential PET-MAD and D3 (180 atoms): 414 s on 16 vCPUs (AMD EPYC).", "r²SCAN+rVV10 relaxation of the stack in our DFT code (180 atoms): 472 s on 32 vCPUs (AMD EPYC).", "r²SCAN+rVV10 gating of the stack with frozen ions in our DFT code (180 atoms): 711 s on 32 vCPUs (AMD EPYC).", "r²SCAN+rVV10 gating of the stack with relaxed ions in our DFT code (180 atoms): 3,246 s on 60 vCPUs (Intel Xeon).", "r²SCAN+rVV10 dielectric response of the bulk crystal in our DFT code (5 atoms): 16 s on 16 vCPUs (AMD EPYC)."]}